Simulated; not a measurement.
{"formula": "CsAs4F13", "space_group": "I-4", "property": "large polarons", "method": {"name": "r²SCAN, by Fröhlich's model and Feynman's solution of it, from the band masses, the Born charges and the vibrations at Γ", "program": "dft", "known_error": "In our tests on six simple semiconductors and halides, the electrons' coupling lay within 20% of the value that follows from measurements in five (listed by Devreese, arXiv:cond-mat/0004497) and was half of it in CuCl (whose measured phonon we took from memory), and holes, edges of d or f bands and compounds of Pb, Bi or Po weren't tested."}, "notes": ["Spin–orbit coupling is left out. Where an edge is made of the levels of As, other than s levels, it can change that carrier's mass severalfold, and the other values change with the mass.", "Masses are in electron masses, at the polar phonons' energy from each band edge, and α is the Fröhlich coupling. The model leaves out short-range forces, which can trap a carrier whatever its α.", "Here k is in the reciprocal vectors of the cell that is given.", "The remaining notes are on the crystal's structure and ground state.", "The gap of a halide in r²SCAN is typically 25 to 35% too narrow, by our tests."], "caution": "Some of these results are doubtful; see the notes after them.", "values": {"electron_frohlich_coupling": 15.4, "electron_polaron_binding_meV": null, "electron_polaron_mass_m_e": null, "hole_frohlich_coupling": 22.6, "hole_polaron_binding_meV": null, "hole_polaron_mass_m_e": null, "mean_longitudinal_polar_phonon_meV": 25}, "structure": {"cell": {"a": 9.503, "c": 6.759}, "sites": [["Cs", "2a", 0, 0, 0], ["As", "8g", 0.0137, 0.3055, 0.4844], ["F", "2c", 0, 0.5, 0.25], ["F", "8g", 0.0764, 0.1658, 0.6367], ["F", "8g", 0.0835, 0.6463, 0.9237], ["F", "8g", 0.1141, 0.2409, 0.2885]], "relaxed_in": "r²SCAN", "starting_structure": "a measured one from the Crystallography Open Database"}, "ground_state": {"method": "r²SCAN", "program": "dft", "energy_above_hull_meV_per_atom": 0, "magnetic_order": "none"}, "notes_on_the_results": {"notes": ["ε∞ is 2.27 and ε₀ is 9.75, and 1/ε∞ − 1/ε₀, as a mean over directions, is 0.336. The longitudinal polar modes that screen most lie between 8 and 84 meV. One mean stands for them only roughly.", "Electrons, at the zone-boundary point k = (1, 0, 0): the conductivity mass is 2.7, and α uses ⟨√m⟩² = 3.2. Summed over the polar modes, α is 15.43, and with a mean phonon of 25 meV the length √(ħ/2mω) is 6.9 Å. The polaron is bound by 705 meV, and its mass is 6800. With the band's anisotropy, the coupling is taken to add to the polaron's mass as α = 19.52 would in a round band. By direction and band, the masses run from about 1.8 to 14 or more, so one mass stands for them only roughly. The polaron's binding and mass count as no value, since so strongly coupled a carrier may well trap itself and hop, which a large polaron's model doesn't describe.", "Holes, at Γ: the conductivity mass is 6.8, and α uses ⟨√m⟩² = 6.9. Summed over the polar modes, α is 22.62, and with a mean phonon of 25 meV the length √(ħ/2mω) is 4.7 Å. The polaron is bound by 1420 meV, and its mass is 33000. The polaron's binding and mass count as no value, since so strongly coupled a carrier may well trap itself and hop, which a large polaron's model doesn't describe."]}, "run_times": {"this_property": ["r²SCAN DFPT Γ-point phonons, permittivity and Born charges with their ground state (18 atoms, 32 k-points, further k-points of its own for the field's response): 37 s on 16 vCPUs (AMD EPYC).", "r²SCAN single point with band energies, 2 runs (18 atoms, 32 k-points, bands at 49 k-points): 12 to 14 s each on 16 vCPUs (AMD EPYC).", "Together these used 17 vCPU-minutes."]}}